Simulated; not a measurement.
{"formula": "Pd8Bi2S", "space_group": "Immm", "property": "orbital make-up of the electronic states", "method": {"name": "r²SCAN, with Löwdin's projections of the states", "program": "our DFT code", "known_error": "In our tests on 61 crystals, our DFT code and VASP agreed within 0.05 eV on a centre and 1 point on a share nine times in ten, but another choice of orbitals often changes a share by 10 to 60% of itself, and typically moves a centre by 0.1 eV, or by 0.3 for an early metal's d and 0.7 for a metal's p."}, "notes": ["Our DFT code projects the states on free atoms' orbitals, made orthogonal by Löwdin's method, and our own script averages over energy, so counts and shares are approximate.", "A shell's centre is the mean energy of the middle 80% of its filled states, over all its element's atoms, and its marks are the means around their 10% and 90% points. Its count includes its share of the bonds, so a formally empty shell has one too.", "Energies are from the Fermi level, and states are counted down to −12 eV, or −17 for Bi 6s, Bi 6p and S 3p. A shell may have gaps between its marks, so its centre is a mean and needn't be a level. Weight in a distant band can pull a mark far out, and the centre too.", "Densities of states are of both spins, and are converged to about 5%, except beside narrow peaks and in dips. Those at the Fermi level are averaged over about 0.1 eV, so beside a steep edge they take in its tail.", "The rest of the states lies in shells that aren't named, such as most elements' outer s, or in no orbital, as between the atoms. Most metals' empty p shells aren't projected on, so their neighbours' counts and shares take in part of that weight.", "These states are calculated without spin–orbit coupling, which would split Bi 6p."], "values": {"filled_shells": {"Pd 4d": {"electrons_per_atom": 9.3, "centre_eV": -2.78, "lower_mark_eV": -4.8, "upper_mark_eV": -1.2}, "Bi 6s": {"electrons_per_atom": 1.7, "centre_eV": -11.33, "lower_mark_eV": -12.3, "upper_mark_eV": -3.2}, "Bi 6p": {"electrons_per_atom": 3.1, "centre_eV": -4.18, "lower_mark_eV": -5.8, "upper_mark_eV": -0.8}, "S 3p": {"electrons_per_atom": 4.3, "centre_eV": -6.12, "lower_mark_eV": -7.3, "upper_mark_eV": -1.3}}, "states_at_the_fermi_level_per_eV_per_atom": 0.48, "mean_states_per_eV_per_atom_in_ranges_from_the_fermi_level": {"−1.5 to 0 eV": 0.89, "−0.3 to 0 eV": 0.52, "0 to 0.3 eV": 0.43, "0 to 1.5 eV": 0.41}, "shares_at_the_fermi_level_percent": {"Pd 4d": 55, "Bi 6p": 17, "S 3p": 6, "Bi 6s": 6, "the rest": 16}, "states_at_the_fermi_level_per_eV_per_atom_of_its_element": {"Pd 4d": 0.36, "Bi 6s": 0.16, "Bi 6p": 0.45, "S 3p": 0.33}}, "structure": {"cell": {"a": 4.659, "b": 5.856, "c": 13.787}, "sites": [["Pd", "4g", 0, 0.2345, 0], ["Pd", "4i", 0, 0, 0.1954], ["Pd", "8l", 0, 0.2459, 0.374], ["Bi", "4j", 0.5, 0, 0.3209], ["S", "2b", 0, 0.5, 0.5]], "relaxed_in": "r²SCAN", "starting_structure": "a calculated one from the Alexandria database"}, "ground_state": {"method": "r²SCAN", "program": "our DFT code", "energy_above_hull_meV_per_atom": 65, "magnetic_order": "none"}, "notes_on_the_results": {"notes": ["Within 1.5 eV of the Fermi level the density of states, per eV and atom and averaged over about 0.1 eV, is highest (1.67) at −1.40 eV. Within 1.5 eV of the Fermi level it is lowest (0.32) at the upper end of that range."]}, "run_times": {"this_property": ["Our DFT code, r²SCAN single point with density of states (11 atoms, 8×8×8 k-mesh, 15×15×15 k-mesh for the density of states): 1.8 min on 16 vCPUs (Intel Xeon)."]}}